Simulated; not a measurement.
{"film": "amorphous In₂O₃", "defect": "an oxygen vacancy", "method": "Plane-wave PAW DFT in VASP 6.6.1, with the potentials In_d, Ga_d_GW, Zn, O and H, at 450 eV, in a periodic amorphous cell of about 72 metal atoms, made self-consistent at the one k-point (¼, ¼, ¼). Each run begins with a rough one in PBEsol, which in a charged cell gives a BRMIX warning, as it starts from neutral atoms. Every run is a single point at a structure that r²SCAN relaxed in our DFT code, in a cell that a learned potential had quenched. A defect's structure is a minimum from a search about one site. It needn't be the lowest there, nor its charge the stable one. The cell has one defect for about 100 O, and a uniform background cancels any charge. Its O are matched to the perfect film's by the least movement, which also names any vacant site, and a distance from the defect is from the nearest of that site and its H. r²SCAN and LAK are meta-GGAs, and HSE06 is a screened hybrid. A shift is a core electron's binding energy, as XPS sees it, less its element's mean in the perfect cell. An initial-state shift has no hole, and is that of the depth of r²SCAN's 1s level, for the metals too. A shift with the hole comes from the cost in total energy of taking an electron from one atom's O 1s, In 3d, Ga 2p or Zn 2p shell and out of the cell, while the valence electrons relax, without spin, and the atoms and the other core electrons are held. That cost less the 1s level's depth is set against its mean over eight O, or two atoms of that metal, drawn at random from the perfect cell, and the difference is added to the initial-state shift. A defect's cell is aligned with the perfect one on the levels of the half of the atoms that lie furthest from the defect. The atoms described are any hydroxyl's O, the nearest metal to any H on metal and, where electrons are trapped, the nearby metal or pair of metals whose spheres gain most s electrons in r²SCAN. Beside an H, those must also match the metals that hold the electrons in our DFT code. If that leaves no O or no metal, the most changed one is added, which is that within 4 Å whose 1s level the defect moves most, up or down. In, Ga and Zn count as bonded to O within 2.65, 2.35 and 2.5 Å, and to H within 2.45, 2.2 and 2.25, and H to O within 1.3.", "film's_making": "The film is modelled by 7 cubic, periodic and stoichiometric cells of 180 atoms, with no surface and no hydrogen of their own. A learned potential cooled each from a melt, at 30 K/ps from 1,900 to 700 K, at no pressure. Most compositions were cooled more slowly, but those like this one then tend to crystallise. 5 more of this film's cells were dropped for beginning to crystallise. r²SCAN relaxed the cells to zero pressure, though a cube keeps a shear stress of about 1 GPa, and aged them: it put a vacancy (neutral, and +2) or a proton at each O, or a hydride beside each metal atom, relaxed, undid that and relaxed again, and kept any form that was over 0.04 eV lower with no O–O or metal–metal bond. A wider search can still find lower ones. A sputtered or ALD film isn't made so, and its structure may differ.", "known_errors": "An initial-state shift can have the wrong sign beside a defect: in our first 450 or so defects, r²SCAN's hole added 0.4 to 1.0 eV at a hydroxyl, and took 0.3 to 1.0 eV from a metal with trapped electrons, 0.2 ± 0.1 from a hydride's metal and 0.1 ± 0.2 from an O beside a vacancy. Beside a charged defect that was alone, with no free carriers, the shifts would be roughly 0.2 eV higher for each positive charge and lower for each negative one, which can be 100% of them, and that isn't added. The few drawn atoms leave the zero of the shifts with a hole unsure by about 0.04 eV, or 8% of a shift of 0.5 eV. In five defects' cells, a cutoff of 600 eV or four k-points moved r²SCAN's shifts by at most 0.01 eV, or 2% of their mean size. Between gases, such shifts were within about 5% of those of PySCF with all electrons, though each metal had only two or three gases. No larger cell was tried, and no second code has repeated a film.", "lab_check": "Against hydroxyls' measured O 1s shifts in eight crystalline hydroxides and oxyhydroxides, r²SCAN's were 14% (0.16 eV) off on average, mostly too small, which passes our bar of 25%. LAK's and HSE06's were 12% off. In amorphous InGaZnO₄, ZnGa₂O₄ and ZnAl₂O₄, seven separations of O 1s from a metal's line, less the same in that metal's own oxide, were 92% (0.23 eV) off in r²SCAN, which misses that bar, though the sources themselves scatter by 0.1 to 0.3 eV. The shifts of metal–metal bonds in GaSe and InSe had the right sign and were 33% too small, but are too few for a test. No shift at a vacancy or a hydride was checked.", "series": "XPS shifts: oxygen vacancies in amorphous In₂O₃", "cell": {"name": "cell 6, site 176", "atoms_with_no_defect": "In72 O108", "side_Å": 13.45, "film's_density_g/cm³": 6.77}, "charge": "0", "metals_about_the_vacant_site_in_the_perfect_film": "In4", "atoms_within_4_Å_of_the_defect_or_described_below,_by_their_numbers_in_this_cell,_xyz_in_Å": "the vacant site: 0.00 0.00 0.00; In 60: 1.71 -0.77 -0.73; In 48: -0.39 -0.72 1.95; In 42: -0.26 2.08 -1.00; O 149: -1.85 0.81 -1.80; In 23: -0.94 -0.97 -2.46; O 153: 0.47 -2.29 -1.59; O 97: 1.68 0.07 2.46; O 94: -2.57 -0.51 1.45; O 158: 1.18 2.82 0.27; O 125: -1.78 2.44 0.59; O 119: -0.28 -2.83 1.30; O 98: -2.30 -2.19 -1.11; O 109: 3.33 0.48 -0.21; In 13: -3.25 1.01 -0.03; In 54: 2.68 1.77 1.39; O 113: 2.69 -2.23 0.66; O 143: -0.75 0.90 3.37; O 101: 0.71 -0.21 -3.58; In 67: -0.88 -3.68 -0.62", "about_this_form": ["This form is a minimum in r²SCAN, but not in HSE06. Relaxing it in HSE06 in our DFT code led to another structure, with a move of 0.5 Å and a formation energy about 0.1 eV lower. All values here, HSE06's included, are at r²SCAN's structure.", "In r²SCAN this form's highest filled level lies over the conduction edge or within 0.3 eV of it, so in a larger cell the band may take its electrons."], "atoms": [{"line": "O 1s of atom 149", "is": "the most changed O within 4 Å", "neighbours_(and_how_many_O_each_metal_has)": "In at 2.11 Å (5 O), In at 2.18 Å (5 O), In at 2.27 Å (6 O), In at 2.27 Å (6 O)", "from_the_defect_Å": 2.71, "in_the_perfect_film": "In at 2.07 Å (6 O), In at 2.16 Å (6 O), In at 2.19 Å (6 O), In at 2.28 Å (7 O)", "moved_from_there_Å": 0.21, "initial-state_shift_in_r²SCAN_eV": 0.61, "of_which_the_change_from_the_perfect_film_eV": 0.53, "shift_with_the_hole_eV": {"r²SCAN": 0.3, "LAK": 0.27, "HSE06": 0.26}}, {"line": "In 3d of atom 60", "is": "a metal with a share of the trapped electrons", "neighbours": "O at 2.11, 2.15, 2.24 and 2.38 Å; nearest metal In at 3.15 Å", "from_the_defect_Å": 2.01, "in_the_perfect_film": "O at 2.08, 2.14, 2.15, 2.18, 2.29 and 2.33 Å; nearest metal In at 3.05 Å", "moved_from_there_Å": 0.18, "s_electrons_gained_in_r²SCAN": 0.13, "initial-state_shift_in_r²SCAN_eV": 0.68, "of_which_the_change_from_the_perfect_film_eV": 0.89, "shift_with_the_hole_eV": {"r²SCAN": -0.16, "LAK": -0.17, "HSE06": -0.24}}], "other_atoms_within_4_Å": {"columns": "the atom (and its neighbours), its distance from the defect in Å, its initial-state shift in r²SCAN, and the change in that from the perfect film, in eV", "rows": ["In 48 (5 O, was 6 O) 2.12 0.66 0.65", "In 42 (5 O, was 7 O) 2.32 0.24 0.49", "In 23 (5 O, was 6 O) 2.81 0.14 0.19", "O 153 (In4) 2.83 0.11 0.25", "O 97 (In4) 2.98 0.33 0.32", "O 94 (In4) 2.99 0.19 0.22", "O 158 (In4) 3.07 0.14 0.23", "O 125 (In4) 3.08 -0.02 0.29", "O 119 (In4) 3.12 0.32 0.23", "O 98 (In4) 3.36 0.01 -0.12", "O 109 (In3) 3.37 0.01 0.13", "In 13 (6 O) 3.41 0.04 0.23", "In 54 (6 O) 3.50 -0.37 0.02", "O 113 (In4) 3.55 0.34 0.16", "O 143 (In4) 3.57 0.21 0.13", "O 101 (In3, was In4) 3.65 -0.28 0.00", "In 67 (6 O) 3.83 0.11 0.04"]}, "initial-state_shifts_in_r²SCAN_of_the_cell's_107_O": {"mean_change_from_the_perfect_film_of_the_12_within_4_Å_eV": 0.2, "greatest_eV": {"here": 0.72, "at_the_same_sites_in_the_perfect_film": 0.74}, "number_over_+0.8_eV": {"here": 0, "at_the_same_sites_in_the_perfect_film": 0}}, "mean_seconds_for_one_hole_on_16_vCPUs,_with_the_last_two_starting_from_r²SCAN's_orbitals": {"the start in PBEsol": 215, "r²SCAN": 294, "LAK": 462, "HSE06": 2100}, "run_times": ["r²SCAN ground state, with core levels and field gradients, in VASP, 2 runs (179 to 180 atoms): 550 to 623 s each on 16 vCPUs (AMD EPYC).", "single points with a core hole in r²SCAN, then LAK, then HSE06, in VASP, 2 runs (179 atoms): 2,872 to 3,271 s each on 16 vCPUs (AMD EPYC).", "LAK ground state, with core levels and field gradients, in VASP (179 atoms): 813 s on 16 vCPUs (AMD EPYC).", "HSE06 ground state, with core levels and field gradients, in VASP (179 atoms): 3,615 s on 16 vCPUs (AMD EPYC)."]}